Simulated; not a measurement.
{"formula": "Bi4Ge3O12", "space_group": "I-43d", "property": "vacancy", "of": {"defect": "Ge vacancy", "charge": 0}, "method": {"name": "r²SCAN supercell, relaxed in a fixed cell", "program": "dft", "known_error": "In 25 pure metals the vacancy's energy was 0.3 eV from the measured one on average and up to 1.1 eV off, and five vacancies other than O's in compounds with a gap were 0.2 to 1.1 eV too low; no alloy or metallic compound was checked, and of magnetic compounds only two oxides, whose O vacancies were 0.3 and 0.9 eV too high."}, "notes": ["Those differ slightly, which adds to the error of any difference between the runs, and can by itself fail a check.", "It is in a supercell of 76 atoms that repeats every 10.5 Å.", "In the compound the chemical potential of Ge is at most its element's, and wherever it is lower, the vacancy costs less by as much.", "Only the neutral defect was calculated, though in a crystal with a gap a charged one may cost less.", "The values leave out spin–orbit coupling.", "The remaining notes are on the crystal's structure and ground state.", "With spin–orbit coupling a gap in r²SCAN is usually too narrow, so it needn't be nearer the real one than the gap without."], "caution": "Some of these results are doubtful; see the notes after them.", "values": {"formation_energy_with_its_atom_put_in_its_element_eV": 8.62, "the_same_with_no_atom_moved_eV": 11.98, "element_as": "Ge (space group Fd-3m)", "change_of_net_moment_muB": 2.0}, "structure": {"cell": {"a": 10.543}, "sites": [["Bi", "16c", 0.0865, 0.0865, 0.0865], ["Ge", "12a", 0.375, 0, 0.25], ["O", "48e", 0.0383, 0.1237, 0.6804]], "relaxed_in": "r²SCAN", "starting_structure": "a measured one from the Crystallography Open Database"}, "ground_state": {"method": "r²SCAN", "program": "dft", "energy_above_hull_meV_per_atom": 0, "magnetic_order": "none"}, "notes_on_the_results": {"notes": ["Relaxing moves the nearest atoms: 4 O by between 0.81 Å inwards and 1.05 Å outwards. The distances that shorten by 0.4 Å or more, to under 3.6 Å, are 1 O–O from 2.80 to 1.21 Å, 1 Bi–O from 2.61 to 2.17 Å, 1 Ge–O from 3.51 to 1.98 Å, 1 Bi–Ge from 3.61 to 3.15 Å, 2 Bi–O from 3.62 to 3.03 Å, 2 Bi–O from 3.62 to 3.18 Å and 6 more, which may include new bonds. One further O atom moves by 0.7 Å.", "The crystal's gap in r²SCAN is 4.18 eV, and the vacancy leaves 2.0 empty states in it, about 1.5 eV above the valence band, and 4.0 empty states in it, about 3.8 eV above the valence band. Its filled levels lie up to about 0.2 eV above the valence band.", "Many real oxides, nitrides and halides trap a hole on one or two anions beside a cation's vacancy, and a functional without exact exchange tends to spread it. So such a vacancy's empty levels may lie much deeper in the gap, and nothing here shows that it is a shallow acceptor.", "A learned potential (PET-OMat) gave DFT its first guess. It also pushed the atoms around this vacancy to look for other minima, and the lowest that it reached in that way led DFT to a higher form. Four further starting structures for DFT had a new bond or two between the vacancy's anions. Those gave no clearly lower form. The lowest form with a new pair of O that had no moment was also relaxed with spin started on those atoms. That gave the lowest form. Such a search can miss a still lower form. Also relaxed: the same site from a starting structure with bonded anions, 0.28 eV higher (its largest move is O's 1.78 Å, its shortest new contact is O–O at 1.43 Å and its highest filled level lies about 1.0 eV above the valence band); the same site from a starting structure with bonded anions, 0.37 eV higher (its largest move is O's 0.90 Å, its shortest new contact is O–O at 1.20 Å and its highest filled level lies about 0.6 eV above the valence band); the same site from a pushed guess, 0.43 eV higher (its largest move is O's 1.31 Å and its shortest new contact is O–O at 1.22 Å); the same site from a starting structure with bonded anions, 1.40 eV higher; the same site from the undistorted crystal, 3.51 eV higher. Part of that comparison is only on the relaxation's coarser k-points.", "The remaining notes are on the crystal's structure and ground state.", "The ground state's band edges weren't searched for again with spin–orbit coupling, so its gap with that may be too wide.", "Without spin–orbit coupling, a wide gap in r²SCAN of an oxide of Bi is typically within about 10% of the measured edge of absorption."]}, "run_times": {"this_property": ["The learned potential PET-OMat, relaxations of a supercell with a vacancy (75 atoms, 1 defect position): 2.4 min on 16 vCPUs (AMD EPYC).", "r²SCAN relaxation in a fixed cell, 10 runs (75 atoms, 4 k-points): from 33 s (8 steps) to 6.9 min (spin-polarised, 7 steps) on 16 vCPUs, summing to 24 min.", "r²SCAN relaxation in a fixed cell (76 atoms, 4 k-points, 7 steps): 3.9 min on 4 vCPUs (Intel Xeon).", "r²SCAN single point, 17 runs (75 atoms): from 22 s (4 k-points, spin-polarised) to 3.1 min (3×3×3 k-mesh, spin-polarised) on 16 vCPUs, summing to 14 min.", "r²SCAN single point, 6 runs: from 14 s (38 atoms, 2×2×2 k-mesh) to 16 min (75 atoms, 4 k-points, spin-polarised) on 4 vCPUs, summing to 25 min.", "r²SCAN single point, with its SCF unconverged, 2 runs (75 atoms, 4 k-points, spin-polarised): 33 to 44 min each on 4 vCPUs (Intel Xeon).", "r²SCAN single point, 2 runs (75 atoms, 4 k-points, spin-polarised): 22 to 30 min each on 16 vCPUs (Intel Xeon).", "Together these used 32 vCPU-hours.", "Its runs, timed or not, include those on the perfect crystal, but not any shared ones behind its element's energy."]}}